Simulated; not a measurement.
{"formula": "Ce2PmSmN4", "space_group": "P2/m", "property": "magnetic ground state among collinear orders", "method": {"name": "r²SCAN", "program": "our DFT code", "known_error": "On compounds of Ce, Yb and the actinides in our tests, it told rightly whether a magnet has a net moment or is an antiferromagnet in 29 of 41, and gave moments to 30 of 43 that have no magnetic order. Its competing phases and elements may have used any of our builds. Put on one zero, their energies agreed within 0.13 meV per atom in nine of ten, but about one magnetic run in fifty ended in another state."}, "notes": ["The moments are spins alone, and a site's is that within a sphere whose radius is about 0.4 of its atom's shortest bond.", "A label such as Ce1 counts that element's sites, in the structure's order.", "Pm and Sm are calculated as trivalent, with their 4f electrons held in the core, so those moments and levels are left out. Their PAW files are pslibrary's, regenerated with an added f projector that was set by agreement with VASP.", "r²SCAN leaves the 4f electron of trivalent Ce at the Fermi level, which can make an insulator a metal. A partly filled 4f shell has several states in r²SCAN, and a calculation can end in one that is up to 0.1 eV per atom above the lowest.", "r²SCAN can give a metal moments that are too large, or that the real one lacks, and can choose the wrong order.", "The moment on Ce is the spin alone, without the orbital moment, which opposes the spin and is usually larger."], "caution": "Some of these results are doubtful; see the notes after them.", "values": {"magnetic_order_without_the_4f_moments_of_Pm_and_Sm": "antiferromagnetic", "kind_of_order_is_decided_in_this_method": false, "net_moment_without_the_4f_moments_of_Pm_and_Sm_μB_per_formula_unit": 0.0, "site_moments_without_the_4f_moments_of_Pm_and_Sm_μB": {"Ce1": [0.51, -0.51], "Ce2": [0.46, -0.46]}, "list_of_orders": [{"order": "the ground state's order (spins opposed in none of the Ce1–Ce1 pairs at 3.59 Å, none of the Ce1–Ce2 pairs at 3.58 Å, none of the Ce2–Ce2 pairs at 3.59 Å and half of the Ce1–Ce1 pairs at 6.21 Å)", "energy_meV_per_magnetic_atom": -3.7}, {"order": "parallel spins", "energy_meV_per_magnetic_atom": 0}, {"order": "spins opposed in none of the Ce1–Ce1 pairs at 3.59 Å, half of the Ce1–Ce2 pairs at 3.58 Å, none of the Ce2–Ce2 pairs at 3.59 Å and all of the Ce1–Ce1 pairs at 6.21 Å", "energy_meV_per_magnetic_atom": 7.5}, {"order": "spins opposed in all of the Ce1–Ce1 pairs at 3.59 Å, half of the Ce1–Ce2 pairs at 3.58 Å, all of the Ce2–Ce2 pairs at 3.59 Å and half of the Ce1–Ce1 pairs at 6.21 Å", "energy_meV_per_magnetic_atom": 15.7}]}, "structure": {"cell": {"a": 6.213, "b": 3.585, "c": 6.209, "beta": 109.44}, "sites": [["Ce", "1a", 0, 0, 0], ["Ce", "1f", 0, 0.5, 0.5], ["Pm", "1e", 0.5, 0.5, 0], ["Sm", "1g", 0.5, 0, 0.5], ["N", "2m", 0.2432, 0, 0.7462], ["N", "2n", 0.2444, 0.5, 0.2497]], "relaxed_in": "r²SCAN", "starting_structure": "a calculated one from the Alexandria database"}, "ground_state": {"method": "r²SCAN", "program": "our DFT code", "energy_above_hull_meV_per_atom": 0}, "notes_on_the_results": {"notes": ["By their coarse meshes of k-points, the list's energies can be several meV off.", "The magnetic order is undecided, since the lowest states are too close to rank with confidence. One of them has a net moment of 1.2 μB per formula unit, and the values are for another. Spins are parallel out to 3.59 Å, and opposed in half of the Ce1–Ce1 pairs at 6.21 Å and in half of the Ce2–Ce2 pairs at 6.21 Å. The spins form alternating (100) layers, 5.9 Å apart.", "This is the lowest state found from 13 collinear starts. The list's distances and energies, per Ce, are from rougher runs with fewer k-points, on the structure relaxed from parallel spins. With the full k-points, and relaxed only where that promised a gain, this state lies 3.4 meV per Ce below parallel spins. Relaxing this order promised next to no gain, so its structure is the one to which the parallel start relaxed. The list leaves out further states, from +8.8 up."]}}